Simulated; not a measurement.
{"formula": "C2H8Cl2MnN4O2", "space_group": "Iba2", "property": "lattice thermal conductivity", "of": {"temperature_K": 600}, "method": {"name": "the phonons' Boltzmann equation with three-phonon, four-phonon and isotope scattering but none by spins, and wave-like tunnelling between branches, on forces from r²SCAN+rVV10", "program": "The DFT code, phono3py 4.13 and FourPhonon 1.3, with our own scripts for the force constants", "known_error": "In our tests near 300 K, some in PBEsol, crystals that were too anharmonic for this method or had imaginary modes came out at 0.3 to 4 times the measured value."}, "notes": ["The forces are those of the antiferromagnetic state that was calculated, at 0 K. Heat that the spins carry is left out, and so is their scattering of phonons. That scattering would lower the lattice's part, above all where the spins are disordered. In our test at 300 K, MnF₂, MnO and MnTe, and NiO and Fe₂O₃ with a U, came out at 0.7 to 1.4 times their measured conductivities, but Cr₂O₃ at 3.4 times.", "An element's sites are numbered in the order in which the structure lists them.", "Wavevectors q are in the reciprocal axes of the conventional cell.", "The remaining notes are on the crystal's structure and ground state.", "Without a U, the gap in r²SCAN+rVV10 of a compound with moments on an open d shell can be several times too narrow.", "r²SCAN+rVV10 can choose the wrong magnetic order, or give one to a crystal that really has none."], "caution": "Some of these results are doubtful; see the notes after them.", "values": {"conductivity_W_per_m_K": null}, "structure": {"cell": {"a": 8.901, "b": 12.64, "c": 7.122}, "sites": [["Mn", "4a", 0, 0, 0.0004], ["C", "8c", 0.0717, 0.2411, 0.0105], ["O", "8c", 0.0207, 0.165, 0.5097], ["N", "8c", 0.0352, 0.3323, 0.0955], ["N", "8c", 0.2034, 0.2344, 0.9213], ["H", "8c", 0.0645, 0.3377, 0.6622], ["H", "8c", 0.1064, 0.3947, 0.0983], ["H", "8c", 0.2294, 0.1629, 0.866], ["H", "8c", 0.2117, 0.2133, 0.4453], ["Cl", "8c", 0.2076, 0.0108, 0.2486]], "relaxed_in": "r²SCAN+rVV10", "starting_structure": "a measured one from the Crystallography Open Database"}, "ground_state": {"method": "r²SCAN+rVV10", "program": "dft", "energy_above_hull_meV_per_atom": 25, "magnetic_order": "antiferromagnetic"}, "notes_on_the_results": {"notes": ["The conductivity isn't settled, since at 600 K the calculated widths of its phonons are on average 76.6% of their frequencies, counting none as over 100%, and we trust this perturbation theory only up to 8%. Without four-phonon scattering, whose calculated rates are unsure once they are so high, the mean width would be 8.1%. The fitted force constants give no imaginary phonon.", "Much of the heat would pass by tunnelling between modes, which this method overestimates in a crystal of weakly bound layers, chains or molecules. The solution itself came to 2.70 W/(m K), as a mean over directions. That and the figures below may be far off, and count as no values. In our tests, crystals that were too anharmonic mostly came out at 0.4 to 0.9 times their measured conductivities, but CuI at 4 times. The force constants were fitted to the forces in 70 randomly displaced supercells, with Born charges found by perturbation theory with PBEsol+U, on the crystal as relaxed in that, with a U of 3.9 eV on Mn.", "By direction, the solution came to 3.67 W/(m K) along a, 3.19 along b and 1.24 along c. The lowest isn't settled, since much of it is tunnelling between modes, which this method overestimates across weakly bound layers or chains. The middle principal value, 3.19, may be too high, since 98% of it is tunnelling between modes, which this method overestimates across weakly bound chains or molecules.", "The heat capacity is 2.67 MJ/(m³ K). In displacements as large as classical thermal motion's, the cubic forces are 21% of the harmonic ones. The strongest bonds set that figure, which says little of a loosely held atom. Over all the modes, most of which carry little heat, the phonons' widths are on average 76.6% of their frequencies, and would be 8.1% without four-phonon scattering. Four-phonon collisions make 73% of the scattering of those that carry the heat.", "Half of the heat is carried by phonons below 40 cm⁻¹, and nine tenths below 163, in a spectrum that reaches 3641 and whose widest gap runs from 1689 to 3358. Half is carried by free paths of over 1.4 nm, in modes that hold 0.46% of the heat capacity. Half is carried by phonons that are faster than 2.4 km/s, and half by those that live longer than 0.51 ps. These medians follow whichever modes still carry the heat, so more scattering can raise them.", "By frequency, 76% of the heat is carried below 50 cm⁻¹, and from there, in steps of 25 cm⁻¹, the shares are 9, 2, 0, 1, 2, 2, 2 and 3%, with 2% above 250. By branch, counted from the lowest at each wavevector, the first 6 carry 26, 34, 24, 1, 0 and 1%, and the other 108 together 14%.", "These are the 8 modes with the largest shares of the heat on this mesh of 150 wavevectors, each with its number of equivalent wavevectors, its frequency, speed and lifetime, and their joint share: branch 3 at q = (0, 0, 1/5), ×2, 35 cm⁻¹, 3.4 km/s, 1.3 ps, 6.2%; branch 3 at q = (1/5, 0, 1/5), ×4, 41 cm⁻¹, 3.2 km/s, 0.77 ps, 4.9%; branch 2 at q = (1/5, 0, 1/5), ×4, 28 cm⁻¹, 2.4 km/s, 1.1 ps, 4.2%; branch 1 at q = (0, 1/3, 1/5), ×4, 30 cm⁻¹, 2.7 km/s, 0.83 ps, 3.8%; branch 2 at q = (0, 1/3, 0), ×2, 26 cm⁻¹, 2.7 km/s, 1.3 ps, 3.6%; branch 2 at q = (1/5, 1/3, 1/5), ×8, 36 cm⁻¹, 2.5 km/s, 0.50 ps, 3.5%; branch 1 at q = (1/5, 1/3, 1/5), ×8, 28 cm⁻¹, 2.4 km/s, 0.55 ps, 3.3%; branch 3 at q = (0, 1/3, 0), ×2, 43 cm⁻¹, 4.6 km/s, 0.42 ps, 3.2%. The modes nearest Γ also stand for the longer waves that the mesh misses, so their shares, and those of the lowest frequencies, depend on the mesh. The four-phonon rates are sampled at random, so the lifetime and share of a mode that is scattered mostly that way can be far off.", "It would be 12% higher without four-phonon scattering, the same with one isotope of each element, and the same by relaxation times. Tunnelling between modes gives 97% of it, or 2.6 W/(m K), which is left out of the shares of the heat above. In grains of 100 nm, whose walls scatter every phonon, it is 2.70 W/(m K), or 100% as much. That includes 2.6 W/(m K) of tunnelling, which was calculated again with the walls' scattering added to the modes' widths. Of the heat in those grains, tunnelling aside, half is carried below 40 cm⁻¹ and nine tenths below 167, and the lowest three branches carry 84%. Tunnelling isn't calculated again for the mean values without four-phonon scattering and with one isotope of each element, but is held at 2.6 W/(m K).", "By the fitted force constants, the lowest optical mode at Γ is 67 cm⁻¹, moving the atoms mostly along c, with 41% of its kinetic energy on N (30% on N1 and 11% on N2), 31% on Mn and 13% on Cl; and the lowest mode of the waves that double the cell, at q = (1/2, 1/2, 0), is 24 cm⁻¹, moving the atoms mostly along c, with 33% of its kinetic energy on Cl, 33% on Mn, 13% on N and 12% on O. Under 40 cm⁻¹ the fit can be off by tens of cm⁻¹, and can hide a weak instability. A mode can be low because its atoms are heavy, so these shares needn't show which atom is held most loosely.", "At 600 K its phonons are strongly damped. Heat then also shifts their frequencies, which is left out, and can change the value by a third or more. The widths and the four-phonon share may be too high, and the conductivity too low, since the crystal has stiff bonds, with phonons up to 3641 cm⁻¹, and where such bonds swing, as in a molecular ion, this method can overstate four-phonon scattering. Hydrogen's zero-point motion is large, and its effect on the force constants is left out. In our test, r²SCAN gave LiH 1.5 times its measured conductivity, and NaH 3 times a pressed pellet's.", "A separate calculation of its harmonic spectrum, by frozen waves, found no imaginary mode at its own wavevectors.", "The remaining notes are on the crystal's structure and ground state.", "Its volume ends 5% smaller than in the measured structure from which it began. The calculation leaves out thermal and zero-point expansion."]}, "run_times": {"this_property": ["Drawing of randomly displaced supercells: 4 s on 4 vCPUs (AMD EPYC).", "r²SCAN+rVV10 single point, 74 runs (spin-polarised): from 8 s (114 atoms, 4 k-points) to 82 s (190 atoms, 4 k-points) on 16 vCPUs, summing to 31 min.", "PBEsol+U single point (38 atoms, 32 k-points, spin-polarised): 7 s on 16 vCPUs (AMD EPYC).", "PBEsol+U relaxation, 2 runs (38 atoms, spin-polarised): 29 s (32 k-points, 12 steps) and 50 s (5×5×5 k-mesh, 2 steps) on 16 vCPUs.", "PBEsol+U single point with band energies, 2 runs (38 atoms, 5×5×5 k-mesh, spin-polarised): 36 s (bands at 48 k-points) and 50 s (bands at 78 k-points) on 16 vCPUs (Intel Xeon).", "PBEsol+U DFPT permittivity and Born charges with their ground state (38 atoms, 3×3×3 k-mesh, further k-points of its own for the field's response, spin-polarised): 77 s on 16 vCPUs (Intel Xeon).", "phono3py and FourPhonon, phonon Boltzmann transport with three-phonon scattering and randomly sampled four-phonon processes, after a fit of force constants to given forces (38 atoms, 150 three-phonon q-points): 11 min on 16 vCPUs (AMD EPYC).", "Together these used 12 vCPU-hours."]}}